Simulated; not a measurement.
{"formula": "Pu2Pt4GaSi3", "space_group": "P-4m2", "property": "relaxed structure and formation energy", "method": {"name": "r²SCAN", "program": "dft", "known_error": "On compounds of Pa to Cm in our tests, with or without rVV10, it missed over 50 measured formation enthalpies by 0.07 to 0.08 eV per atom and 147 volumes by 2.2% on average."}, "notes": ["A learned potential took the relaxation's first steps, and DFT finished it. No distortion of lower symmetry was looked for, except any that an order of spins or orbitals brings, so the crystal may be unstable against one.", "The values with spin–orbit coupling rest on a further run, with no atom moved and the spins started along c. All the others leave it out. With Pa to Cm we haven't tested the coupling's effect on the formation energy against measurement, and it can differ much between functionals and between programs.", "The hull is built from a list of measured and predicted phases of these elements, in the same method. Most of those were relaxed by a learned potential and then loosely by DFT, which in a few left the potential's cell as it was.", "In our tests the cohesive energies of 22 transition metals missed by 0.4 eV per atom on average, and a compound carries its elements' errors in proportion.", "In our tests the cohesive energies of Th to Cm missed by up to 1 eV per atom.", "The density takes Pu's mass number as 244.", "The states at the Fermi level are averaged over about 0.1 eV.", "A label such as Pt1 counts that element's sites, in the structure's order.", "Our list of phases has no other structure of this formula, so none was compared.", "A partly filled 5f shell has several states in r²SCAN, and a calculation can end in one that is up to 0.1 eV per atom above the lowest, with another gap and another ranking of the magnetic orders. In our tests, r²SCAN's volumes for metals with moments on plutonium ran from 6% too small to 10% too large.", "The moments on plutonium are the spins alone, without the orbital moment, which opposes the spin and is usually as large or larger. The real moments on plutonium, and their order, may be quite different, and in many such metals they vanish. With five 5f electrons plutonium's real moment is about 1 μB at most, and with six it is zero, so a larger spin here doesn't mean a larger real moment.", "Plutonium has no stable isotope, so this crystal is radioactive.", "DFT can miss strong correlation in the 5f bands of plutonium, so the real states at the Fermi level may be quite different.", "r²SCAN can give a metal moments that are too large, or that the real one lacks, and can choose the wrong order."], "values": {"formation_energy_eV_per_atom": -1.023, "energy_above_hull_meV_per_atom": 0, "cohesive_energy_eV_per_atom": 5.63, "band_gap_eV": 0.0, "states_at_fermi_level_per_eV_per_atom": 0.7, "unenhanced_sommerfeld_coefficient_mJ_per_K2_per_mol_of_atoms": 1.66, "density_g_per_cm3": 13.28, "volume_Å3_per_atom": 17.79, "magnetic_order": "antiferromagnetic", "kind_of_order_is_decided_in_this_method": true, "net_moment_μB_per_formula_unit": 0.0, "formation_energy_with_spin_orbit_eV_per_atom": -1.005, "band_gap_with_spin_orbit_eV": 0.0, "states_at_fermi_level_with_spin_orbit_per_eV_per_atom": 0.72, "dimensions_of_bonding": 3, "is_polar": false, "nearest_neighbours_Å": {"Pt–Si": 2.37, "Pt–Ga": 2.49, "Pu–Pt": 3.2}, "neighbours": {"Pu": "8 Pt (4 at 3.20 and 4 at 3.30 Å), 6 Si (4 at 3.23 and 2 at 3.24 Å) and 2 Ga at 3.24 Å [1 more Si at 3.82 Å]", "Pt1 and Pt2": "4 Si at 2.48 Å, 4 Pt at 2.99 Å and 4 Pu at 3.30 Å", "Pt3": "3 Si (1 at 2.37 and 2 at 2.49 Å), 2 Ga at 2.49 Å and 4 Pu at 3.20 Å", "Ga": "4 Pt at 2.49 Å, 4 Si at 2.99 Å and 4 Pu at 3.24 Å", "Si1": "4 Pt at 2.49 Å, 4 Ga at 2.99 Å and 4 Pu at 3.24 Å [distorted cuboctahedron]", "Si2": "5 Pt (1 at 2.37 and 4 at 2.48 Å) and 4 Pu at 3.23 Å [1 more Pu at 3.82 Å]"}, "shortest_distances_of_other_pairs_Å": {"Si–Si": 3.95}, "lowest_mixture_of_other_formulas": [{"formula": "PuPt2Si2", "space_group": "P4/nmm", "share_of_atoms": 0.708, "formation_energy_eV_per_atom": -1.047, "structure_is_from": "the Materials Project"}, {"formula": "PuPt2Ga4", "space_group": "Pnma", "share_of_atoms": 0.117, "formation_energy_eV_per_atom": -0.794, "structure_is_from": "Alexandria"}, {"formula": "Pu3Pt4Ga4", "space_group": "Immm", "share_of_atoms": 0.092, "formation_energy_eV_per_atom": -0.977, "structure_is_from": "Alexandria"}, {"formula": "PuPt3Si", "space_group": "P4mm", "share_of_atoms": 0.083, "formation_energy_eV_per_atom": -1.064, "structure_is_by_analogy": true}], "energy_above_that_mixture_meV_per_atom": -11}, "structure": {"cell": {"a": 4.227, "c": 9.96}, "sites": [["Pu", "2g", 0, 0.5, 0.2539], ["Pt", "1a", 0, 0, 0], ["Pt", "1b", 0.5, 0.5, 0], ["Pt", "2g", 0, 0.5, 0.632], ["Ga", "1c", 0.5, 0.5, 0.5], ["Si", "1d", 0, 0, 0.5], ["Si", "2g", 0, 0.5, 0.8701]], "relaxed_in": "r²SCAN", "before_relaxation": {"source": "a calculated one from the Alexandria database", "space_group": "P-4m2", "cell": {"a": 4.221, "c": 10.094}, "sites": [["Pu", "2g", 0, 0.5, 0.2528], ["Pt", "1a", 0, 0, 0], ["Pt", "1b", 0.5, 0.5, 0], ["Pt", "2g", 0, 0.5, 0.6338], ["Ga", "1c", 0.5, 0.5, 0.5], ["Si", "1d", 0, 0, 0.5], ["Si", "2g", 0, 0.5, 0.8694]]}}, "notes_on_the_results": {"notes": ["The formation energy is relative to distorted δ-Pu (not its usual form, antiferromagnetic in r²SCAN, unlike the real metal), fcc Pt, α-Ga and diamond Si.", "The relaxed crystal is itself among the listed phases, one from Alexandria."]}, "run_times": {"relaxation_and_ground_state": ["The learned potential PET-OMat, first guess at the structure, which DFT may not use (10 atoms): 7 s on 4 vCPUs (AMD EPYC).", "r²SCAN single point, 5 runs (10 atoms, spin-polarised): from 21 s (64 k-points) to 63 s (486 k-points) on 4 vCPUs (AMD EPYC), summing to 3.4 min.", "r²SCAN single point, 7 runs (spin-polarised, light settings): from 25 s (20 atoms, 98 k-points) to 4.6 min (20 atoms, 108 k-points) on 16 vCPUs, summing to 11 min.", "r²SCAN single point (20 atoms, 280 k-points, spin-polarised): 5.7 min on 32 vCPUs (AMD EPYC).", "r²SCAN relaxation, 2 runs (spin-polarised): 68 s (10 atoms, 256 k-points, 7 steps) and 21 min (20 atoms, 128 k-points, 8 steps) on 16 vCPUs.", "r²SCAN single point with band energies (20 atoms, 280 k-points, bands at 150 k-points, spin-polarised): 5.7 min on 32 vCPUs (AMD EPYC).", "r²SCAN single point with density of states (20 atoms, 75 k-points, 600-point k-mesh for the density of states, spin-polarised): 4.7 min on 16 vCPUs (Intel Xeon).", "r²SCAN+SOC single point with density of states (20 atoms, 75 k-points, 600-point k-mesh for the density of states): 26 min on 16 vCPUs (Intel Xeon).", "Together these used 23 vCPU-hours."]}}